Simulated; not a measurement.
{"step": "SiClN(CH3)2* → N(CH3)2* + SiCl*", "face": "C54-TiSi₂(111)", "about": "Part of a network of reactions for the thermal atomic layer deposition of TiSi2 on itself. The slab was cut from the crystal at rev-vdW-DF2's lattice (a = 4.805, b = 8.267, c = 8.541 Å), and is 6.9 Å thick, with its lowest 42% of atoms held and Si outermost. In rev-vdW-DF2 it had the lowest surface energy of 26 endings of 9 low-index faces that aren't polar, each in its smallest cell, at chemical potentials midway between those of the film's equilibria with its two neighbouring solids. In rev-vdW-DF2's tests of this slab with Cl, CO and an adatom, a finer k-mesh than the energies' moved an energy of adsorption by up to 0.01 eV (1.1%), a wider cell (where the site was the same) by 0.006 eV (0.5%), and more held layers by 0.04 eV (3.5%), where the percentages are of those energies' mean size. The film is taken to be this form of the crystal, though it may grow in another, or be amorphous.", "method": "Plane-wave PAW DFT in our DFT code. rev-vdW-DF2 made the structures and vibrations, from starts that learned potentials proposed, and r²SCAN+rVV10, optB88-vdW and RPBE are single points on those structures. optB88-vdW is close kin to rev-vdW-DF2, so their agreement shows little, and RPBE has no dispersion, so it binds large fragments too weakly. A star marks what is adsorbed. Each fragment is alone in its cell on a clean face, where a film that grows is crowded and rough. Energies are electronic, with no zero-point energy unless they say so. The slab is Ti24Si48, with its lowest 30 atoms held, in a cell of 1.36 nm² by 25 Å, with a dipole correction. Its k-mesh is 2×2 shifted for structures and 3×3 for energies, which are extrapolated from a Gaussian smearing of 0.2 eV. Each energy had a search for lower electronic states. rev-vdW-DF2's also tested for a magnet, and the other methods have spin only where it found one. Wavenumbers are with the slab held still, so by the reduced mass the stretch of a bond to one of its atoms is too low, by up to about half where that atom is much the lighter. Reactants and products are each at their lowest found, and apart, from runs that aren't among those timed here. Atoms count as bonded within 1.22 times the sum of their covalent radii plus 0.1 Å, and hollows of different stacking aren't told apart.", "search": "The learned potential PET-MAD began 18 scans and 40 guesses with the bonds half made, and refined the lowest, which it also tried at 24 other places. Another learned potential climbed from 32 copies of the lowest tops. DFT tried 2 of the lowest paths, and a lower one may exist. Moves between sites and conformers are taken to be faster than the step. One calculator jumped between all these structures, which is the likely cause of any warning on its trajectory's energy.", "known_errors": ["Against 15 barriers of small molecules on Ru, Rh, Ir and NiAl, derived from measurements (three are those of functionals that match molecular beams, one of them RPBE), the mean absolute error was 0.41 eV (46% of the mean size) in rev-vdW-DF2, 0.50 (55%) in r²SCAN+rVV10, 0.35 (39%) in optB88-vdW and 0.16 (18%) in RPBE. On average rev-vdW-DF2 put the 7 from the gas 0.56 eV (77%) too low, the 5 splittings on the surface 0.29 eV (31%) too low and the 3 recombinations 0.28 eV (22%) too high. In rev-vdW-DF2, 29 differences between them of over 0.2 eV (0.87 on average) were 58% off, and 86% had the right sign. So rev-vdW-DF2 missed our pass mark (0.2 eV and 25%, with differences under 50% off and 85% right in sign). RPBE met it. Trends between faces are barely tested. No measured case had a halogen, a precursor or a large ligand, or was on Mo or a silicide.", "A random 162 steps were searched again on PET-MAD alone, about three times as hard and from another seed. In rev-vdW-DF2 its top was over 0.1 eV lower (about 14% of a typical barrier) in 24, and that much higher in 11. Only 10 of the lower ones were converged saddles that lead to the products, and those were at most 0.5 eV lower.", "As a test of the program alone, VASP made r²SCAN+rVV10 single points on the same structures for 1099 steps of smaller fragments without spin. Its barriers differed from our DFT code's by a mean 0.004 eV (0.6% of their mean size), and by at most 0.03."], "outcome": "The top is a saddle that was converged on DFT's forces, with a negative curvature along its mode. DFT relaxations from its two sides gave the structures before and after it. Those could stop at 0.05 eV/Å, so either may be a shelf and no true minimum.", "top_above_the_reactants_eV": {"rev-vdW-DF2": 0.54, "r²SCAN+rVV10": 0.61, "optB88-vdW": 0.59, "RPBE": 0.58, "range": "0.07 eV, 12% of their mean size (0.07 eV without RPBE)"}, "reaction_energy_eV": {"rev-vdW-DF2": 0.14, "r²SCAN+rVV10": 0.17, "optB88-vdW": 0.24, "RPBE": 0.31, "range": "0.17 eV, 79% of their mean size (0.10 eV without RPBE)", "signs": "agree"}, "rates": {"about": "By transition-state theory, at kT/h over the highest in free energy of the top and the two sides, with no tunnelling, diffusion or count of equivalent paths. Where two fragments meet, a constant is per site, and is to be multiplied by both coverages. The adsorbate's atoms vibrate harmonically on a rigid slab, with imaginary modes and those under 50 cm⁻¹ raised to that, which understates the entropy of what is loosely bound.", "°C": [200, 300, 400], "forward": {"rev-vdW-DF2_zero_point_change_to_the_top_eV": -0.02, "rev-vdW-DF2_prefactor_over_the_top_at_300_°C_per_s": "2.8e+12", "log10_rate_constant_per_s": {"rev-vdW-DF2": [6.9, 7.9, 8.6], "r²SCAN+rVV10": [6.1, 7.2, 8.0], "optB88-vdW": [6.3, 7.4, 8.2], "RPBE": [6.5, 7.6, 8.3], "range": [0.8, 0.7, 0.6], "range_without_RPBE": [0.8, 0.7, 0.6]}}, "backward": {"rev-vdW-DF2_zero_point_change_to_the_top_eV": -0.01, "rev-vdW-DF2_prefactor_over_the_top_at_300_°C_per_s": "4.3e+12", "log10_rate_constant_per_s": {"rev-vdW-DF2": [8.5, 9.3, 9.8], "r²SCAN+rVV10": [8.1, 8.9, 9.5], "optB88-vdW": [9.0, 9.6, 10.1], "RPBE": [9.8, 10.3, 10.7], "range": [1.7, 1.4, 1.2], "range_without_RPBE": [0.9, 0.7, 0.6]}}}, "in_rev-vdW-DF2": {"apart": {"SiClN(CH3)2*": "N to 1 Si; Si to 2 Si and 1 Ti", "N(CH3)2*": "N to 1 Si and 1 Ti", "SiCl*": "Si to 3 Si and 2 Ti"}, "along_the_path": {"before": {"eV_against_the_top_on_the_structures_mesh": 0.0, "parting_N5–Si10_Å": 2.05, "bonded": "N to 1 Si; Si to 3 Si and 2 Ti"}, "top": {"eV_against_the_top_on_the_structures_mesh": 0.0, "parting_N5–Si10_Å": 2.13, "bonded": "N to 1 Si; Si to 3 Si and 2 Ti"}, "after": {"eV_against_the_top_on_the_structures_mesh": -0.67, "parting_N5–Si10_Å": 3.37, "bonded": "N to 1 Si; Si to 3 Si and 2 Ti"}}, "at_the_top": {"bonds_to_the_slab_Å": {"N5–Si(s)": [1.86], "Si10–Si(s)": [2.38, 2.56, 2.86], "Si10–Ti(s)": [2.57, 2.9]}, "own_bonds_Å": {"C1–N5": 1.47, "N5–C6": 1.47, "N5–Si10": 2.13, "Si10–Cl11": 2.12}, "bader_charge_e": -0.78, "bader_charges_e": {"C1": 0.29, "N5": -1.43, "C6": 0.3, "Si10": 0.67, "Cl11": -0.74}, "work_function_eV": {"clean": 4.68, "with_it": 4.22}, "d_band_centre_of_the_bonded_atoms_when_clean_eV": 1.08, "largest_move_of_a_slab_atom_Å": 0.74, "wavenumbers_cm-1": "24i 62 81 103 131 159 196 211 223 234 274 300 376 481 508 880 1017 1068 1116 1128 1209 1379 1403 1420 1430 1438 1448 2913 2918 2982 2987 2997 3010", "structure_Å": "C1 0.00 0.00 2.73; H2 0.44 -0.95 3.08; H3 -0.24 0.63 3.60; H4 0.73 0.52 2.10; N5 -1.23 -0.26 1.95; C6 -2.25 -0.92 2.78; H7 -1.87 -1.88 3.17; H8 -3.15 -1.11 2.18; H9 -2.51 -0.27 3.63; Si10 -1.76 1.42 0.76; Cl11 -2.39 2.54 2.45; Si(s) -1.06 -0.78 0.17; Ti(s) -2.74 2.26 -1.83; Ti(s) 0.15 1.43 -0.96; Si(s) -0.92 3.77 -0.63; Si(s) -3.48 0.06 -0.56"}}, "notes_on_the_results": {"doubts": ["The minimum just after the top lies 0.28 eV below the products apart, so the way back from there is that much higher."]}, "run_times": ["a search for a fragment's poses with the learned potential PET-MAD (83 atoms): 645 s on 16 vCPUs (AMD EPYC).", "a search for a step's saddles with the learned potential PET-MAD (83 atoms): 498 s on 16 vCPUs (AMD EPYC).", "rev-vdW-DF2 search for a saddle and its ends in our DFT code, with the learned potential PET-MAD choosing the steps (83 atoms): 640 s on 16 vCPUs (AMD EPYC).", "rev-vdW-DF2 relaxation of a slab in our DFT code (72 atoms): 25 s on 16 vCPUs (AMD EPYC).", "rev-vdW-DF2 single point on a slab in our DFT code, with a search for lower electronic states, 3 runs (72 to 83 atoms): 14 to 306 s each on 16 vCPUs (AMD EPYC).", "r²SCAN+rVV10 single point on a slab in our DFT code, with a search for lower electronic states, 2 runs (72 to 83 atoms): 85 to 160 s each on 16 vCPUs (AMD EPYC).", "optB88-vdW single point on a slab in our DFT code, with a search for lower electronic states, 2 runs (72 to 83 atoms): 27 to 62 s each on 16 vCPUs (AMD EPYC).", "RPBE single point on a slab in our DFT code, with a search for lower electronic states, 2 runs (72 to 83 atoms): 19 to 51 s each on 16 vCPUs (AMD EPYC).", "searches for saddles and their ends with a learned potential, and not DFT (83 atoms): 31 s on one shared H100.", "rev-vdW-DF2 force constants of an adsorbate by finite differences in our DFT code, 2 runs (83 atoms): 569 to 625 s each on 16 vCPUs (AMD EPYC)."]}